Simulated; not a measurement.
{"material": "ZrZn₂ on SiGe(001)", "family": "metallic compounds on silicon and germanium", "design": {"semiconductor": "SiGe", "face": "(001)", "contact": "ZrZn2"}, "name": "ZrZn₂ on SiGe(001)", "semiconductor": "SiGe", "semiconductor_face": "(001)", "contact": "ZrZn2", "contact_structure": "relaxed from COD 1540924", "contact_space_group": "Fd-3m", "spin": "none, so any magnetic order is left out", "terminating_element": null, "segregated_element": null, "method": "Periodic cells of alternating semiconductor and contact, each with two interfaces and its own orientation of the contact, which takes the strain. The learned potential PET-MAD chose each cell's endings and arrangement. Our DFT code then relaxed all but the semiconductor's middle in r²SCAN (PAW, 480 eV). A barrier joins r²SCAN's Fermi level to the bulk's HSE06 band edges through the electrostatic potential in that middle, with spin–orbit coupling in the valence edge. It and the interface energy are means of the cell's two interfaces. The interface energy is against the bulk semiconductor and the strained contact, whose strain energy is the learned potential's, at the chemical potentials given, which are in the middle of any range that is left free, and against the pure element for any added atoms. That with no reservoir has each cell at the potentials that favour it least, of those that the two crystals allow. A relaxation has settled once its forces are under 0.12 eV/Å and the next step promises under 0.03 eV, or once they are under 0.35 eV/Å and two steps have gained under 0.03 eV.", "check_against_measurements": {"summary": "This method failed its comparison with measurements on such contacts. Against published barriers of 12 compound contacts on Si and Ge, half of them sputtered nitrides and most with one reading, it was 0.30 eV off (root mean square). The difference between two contacts was 0.36 eV off, which is worse than the 0.26 eV of predicting none, and had the right sign in only 7 of 18 pairs that differ by 0.2 eV or more. Three of the nitrides, including the worst miss, had an amorphous layer at the interface, which the calculation lacks, but it fails without them too. SiGe and interface energies are unchecked. So these values are this method's, and aren't known to be a real contact's.", "properties": {}}, "notes": ["every interface is clean and at 0 K; the search lets the outer 3 to 4 Å of each crystal mix, which for a reactive metal can take up most or all of the contact, as that may be only 11 Å thick", "the search is short and can miss the lowest arrangement, and the barriers have no image lowering or band bending", "the k-mesh is shifted to leave out the zone's centre, so states at a band's very edge aren't sampled; a negative barrier means that the Fermi level lies in the band, and its size is rough", "VASP supplied the band edges' small steps from the k-mesh to the true extrema, and the spin–orbit shift", "SiGe is an ordered crystal, which stands for the alloy with equal parts"], "caution": "Some of these results are doubtful; see the notes after them.", "electron_barrier_eV": 0.34, "hole_barrier_eV": 0.69, "hse06_band_gap_eV": 1.03, "interface_energy_J_per_m2": 0.23, "interface_energy_with_no_reservoir_J_per_m2": 0.53, "values_are": "means over the cells", "cells_without_a_result": 0, "barrier_standard_error_eV": 0.1, "barrier_standard_error_is": "from the difference between a cell's two interfaces", "chemical_potentials_against_the_elements_eV": {"Si": 0.01, "Ge": 0.01, "Zr": -0.5, "Zn": -0.24}, "cells": [{"contact_face": "(111)", "contact_strains_percent": [6.8, 2.8], "area_angstrom2": 76.9, "formula": "Ge44Si40Zn41Zr25", "electron_barrier_eV": 0.41, "hole_barrier_eV": 0.62, "interface_energy_J_per_m2": 0.23, "rough_electron_barriers_at_the_semiconductors_upper_and_lower_faces_from_the_field_in_its_middle_eV": [0.68, 0.15], "depth_of_the_deepest_atom_whose_bonding_differs_from_the_bulks_angstrom": 5.6, "k_mesh": [6, 2, 1], "largest_force_eV_per_angstrom": 0.102, "relaxation_settled": true, "thickest_mixed_layer_angstrom": 3.3, "contact_atoms": 66, "contact_atoms_over_3.6_angstrom_from_the_semiconductors": 35, "structure_from_the_learned_potential": {"lattice_angstrom": [[3.921, 3.921, 0.0], [-11.762, 7.841, 0.0], [2.238, -1.706, 37.686]], "species": ["Zr", "Zr", "Zr", "Zn", "Zn", "Zn", "Zr", "Zr", "Zr", "Ge", "Zn", "Ge", "Zn", "Zn", "Ge", "Ge", "Zn", "Zn", "Si", "Si", "Si", "Si", "Si", "Zr", "Zr", "Ge", "Ge", "Ge", "Ge", "Ge", "Si", "Si", "Si", "Si", "Si", "Ge", "Ge", "Ge", "Ge", "Ge", "Si", "Si", "Si", "Si", "Si", "Ge", "Ge", "Ge", "Ge", "Ge", "Si", "Si", "Si", "Si", "Si", "Ge", "Ge", "Ge", "Ge", "Ge", "Si", "Si", "Si", "Si", "Si", "Ge", "Ge", "Ge", "Ge", "Ge", "Si", "Si", "Si", "Si", "Si", "Ge", "Ge", "Ge", "Ge", "Ge", "Si", "Si", "Si", "Si", "Si", "Ge", "Ge", "Ge", "Ge", "Ge", "Si", "Si", "Si", "Si", "Si", "Ge", "Zr", "Zr", "Ge", "Zr", "Ge", "Ge", "Zr", "Zr", "Ge", "Zn", "Zn", "Zn", "Zn", "Zn", "Zn", "Zn", "Zn", "Zn", "Zr", "Zr", "Zr", "Zn", "Zn", "Zn", "Zr", "Zr", "Zr", "Zn", "Zn", "Zn", "Zn", "Zn", "Zn", "Zn", "Zn", "Zn", "Zr", "Zr", "Zr", "Zn", "Zn", "Zn", "Zr", "Zr", "Zr", "Zn", "Zn", "Zn", "Zn", "Zn", "Zn", "Zn", "Zn", "Zn"], "cartesian_positions_angstrom": [[-8.812, 6.202, -13.659], [-3.561, 4.979, -13.489], [1.679, 3.757, -13.464], [-1.293, 2.828, -13.088], [-7.872, 9.668, -13.062], [-2.616, 8.069, -13.062], [-5.698, 7.134, -12.372], [-10.795, 8.644, -12.305], [-0.619, 5.801, -12.08], [-8.217, 7.682, -11.519], [-7.79, 5.154, -11.153], [-2.646, 3.848, -11.159], [-1.689, 1.327, -11.127], [-6.334, 9.717, -11.077], [-3.213, 6.504, -11.032], [0.308, 3.291, -11.036], [-5.155, 4.693, -10.977], [-8.593, 10.88, -10.853], [-9.452, 8.829, -9.891], [-2.888, 2.201, -9.228], [-1.458, 5.975, -9.144], [-5.121, 9.679, -8.96], [-6.513, 5.773, -9.01], [-0.025, 1.688, -8.736], [-7.828, 9.925, -8.129], [1.74, 3.887, -7.903], [-9.71, 7.789, -7.609], [-1.942, 3.986, -7.778], [-5.816, 7.701, -7.69], [-1.921, 7.822, -7.65], [-0.214, 0.036, -6.251], [-3.884, 7.786, -6.25], [-7.76, 7.853, -6.224], [-0.01, 3.909, -6.278], [-3.87, 3.963, -6.282], [0.0, 1.96, -4.852], [-7.841, 5.881, -4.852], [-7.841, 9.802, -4.852], [0.0, 5.881, -4.852], [-3.921, 5.881, -4.852], [-5.881, 9.802, -3.465], [-1.96, 5.881, -3.465], [-5.881, 5.881, -3.465], [1.96, 1.96, -3.465], [-1.96, 1.96, -3.465], [-9.802, 7.841, -2.079], [-5.881, 3.921, -2.079], [-5.881, 7.841, -2.079], [1.96, 3.921, -2.079], [-1.96, 3.921, -2.079], [-3.921, 7.841, -0.693], [0.0, 3.921, -0.693], [-3.921, 3.921, -0.693], [-7.841, 7.841, -0.693], [0.0, 0.0, -0.693], [-7.841, 5.881, 0.693], [0.0, 5.881, 0.693], [-3.921, 5.881, 0.693], [-7.841, 9.802, 0.693], [0.0, 1.96, 0.693], [-1.96, 5.881, 2.079], [1.96, 1.96, 2.079], [-1.96, 1.96, 2.079], [-5.881, 5.881, 2.079], [-5.881, 9.802, 2.079], [-5.881, 3.921, 3.465], [1.96, 3.921, 3.465], [-1.96, 3.921, 3.465], [-5.881, 7.841, 3.465], [-9.802, 7.841, 3.465], [0.0, 3.921, 4.852], [-7.841, 7.841, 4.852], [0.0, 0.0, 4.852], [-3.921, 3.921, 4.852], [-3.921, 7.841, 4.852], [0.018, 5.884, 6.202], [-7.81, 9.792, 6.276], [0.049, 1.955, 6.236], [-3.946, 5.885, 6.257], [-7.9, 5.875, 6.25], [-1.937, 1.968, 7.567], [-1.925, 5.903, 7.586], [-5.957, 5.866, 7.636], [-9.769, 9.721, 7.671], [-5.886, 9.749, 7.753], [-1.951, 3.931, 8.913], [1.924, 3.925, 8.928], [-2.015, 7.824, 9.016], [-5.994, 7.722, 9.151], [-9.739, 7.8, 9.178], [-0.021, 4.03, 10.334], [-3.852, 4.396, 10.31], [-3.957, 6.782, 10.344], [3.779, 3.959, 10.449], [-7.886, 6.458, 10.787], [-0.031, 2.102, 11.749], [-6.222, 4.469, 11.793], [-5.786, 8.121, 11.876], [-0.707, 5.728, 12.047], [-9.626, 8.023, 12.076], [-2.355, 3.094, 12.302], [-7.814, 10.106, 12.288], [1.715, 4.219, 12.745], [-3.373, 5.544, 12.791], [-7.895, 6.234, 13.197], [-0.201, 2.266, 14.419], [-5.746, 6.104, 14.396], [-5.349, 3.495, 14.453], [-4.039, 7.95, 14.414], [-0.797, 4.869, 14.516], [-11.41, 7.605, 14.487], [-6.795, 8.594, 14.545], [-9.456, 9.565, 14.565], [-2.867, 2.878, 14.708], [-8.742, 6.772, 15.758], [1.727, 4.229, 15.931], [-3.406, 5.491, 15.977], [-6.518, 4.661, 16.446], [-1.224, 3.334, 16.543], [-7.805, 9.888, 16.448], [-5.652, 7.684, 16.946], [-0.432, 6.382, 17.073], [0.884, 1.138, 16.978], [-3.037, 7.042, 18.52], [-1.715, 1.782, 18.548], [-8.262, 8.333, 18.461], [-7.617, 5.745, 18.463], [-2.376, 4.406, 18.563], [2.853, 3.097, 18.518], [-4.99, 5.083, 18.514], [0.255, 3.749, 18.562], [-6.291, 10.296, 18.482], [-5.635, 7.695, 20.051], [-0.411, 6.357, 20.118], [0.902, 1.144, 20.075], [-3.475, 5.519, 20.582], [1.768, 4.175, 20.598], [-8.673, 6.843, 20.54], [-6.511, 4.673, 21.033], [-1.295, 3.303, 21.1], [-7.817, 9.87, 21.071], [-3.906, 3.971, 22.626], [1.316, 2.675, 22.665], [-5.19, 9.259, 22.568], [-4.586, 6.567, 22.653], [0.684, 5.228, 22.68], [-9.747, 7.908, 22.615], [-1.953, 5.874, 22.646], [-0.646, 0.679, 22.651], [-7.155, 7.28, 22.636]]}, "structure_relaxed_in_r2scan": {"lattice_angstrom": [[3.921, 3.921, 0.0], [-11.762, 7.841, 0.0], [2.236, -1.734, 37.698]], "species": ["Zr", "Zr", "Zr", "Zn", "Zn", "Zn", "Zr", "Zr", "Zr", "Ge", "Zn", "Ge", "Zn", "Zn", "Ge", "Ge", "Zn", "Zn", "Si", "Si", "Si", "Si", "Si", "Zr", "Zr", "Ge", "Ge", "Ge", "Ge", "Ge", "Si", "Si", "Si", "Si", "Si", "Ge", "Ge", "Ge", "Ge", "Ge", "Si", "Si", "Si", "Si", "Si", "Ge", "Ge", "Ge", "Ge", "Ge", "Si", "Si", "Si", "Si", "Si", "Ge", "Ge", "Ge", "Ge", "Ge", "Si", "Si", "Si", "Si", "Si", "Ge", "Ge", "Ge", "Ge", "Ge", "Si", "Si", "Si", "Si", "Si", "Ge", "Ge", "Ge", "Ge", "Ge", "Si", "Si", "Si", "Si", "Si", "Ge", "Ge", "Ge", "Ge", "Ge", "Si", "Si", "Si", "Si", "Si", "Ge", "Zr", "Zr", "Ge", "Zr", "Ge", "Ge", "Zr", "Zr", "Ge", "Zn", "Zn", "Zn", "Zn", "Zn", "Zn", "Zn", "Zn", "Zn", "Zr", "Zr", "Zr", "Zn", "Zn", "Zn", "Zr", "Zr", "Zr", "Zn", "Zn", "Zn", "Zn", "Zn", "Zn", "Zn", "Zn", "Zn", "Zr", "Zr", "Zr", "Zn", "Zn", "Zn", "Zr", "Zr", "Zr", "Zn", "Zn", "Zn", "Zn", "Zn", "Zn", "Zn", "Zn", "Zn"], "cartesian_positions_angstrom": [[-8.777, 6.217, -13.65], [-3.532, 5.01, -13.508], [1.67, 3.759, -13.495], [-1.291, 2.842, -13.084], [-7.858, 9.714, -13.053], [-2.596, 8.11, -13.084], [-5.68, 7.172, -12.375], [-10.808, 8.649, -12.35], [-0.609, 5.827, -12.183], [-8.212, 7.737, -11.509], [-7.76, 5.184, -11.14], [-2.658, 3.873, -11.17], [-1.716, 1.327, -11.15], [-6.307, 9.743, -11.049], [-3.141, 6.534, -11.041], [0.344, 3.296, -11.022], [-5.134, 4.731, -11.006], [-8.524, 10.938, -10.784], [-9.516, 8.896, -9.934], [-2.904, 2.243, -9.276], [-1.456, 5.926, -9.108], [-5.112, 9.671, -8.921], [-6.535, 5.779, -8.982], [-0.112, 1.633, -8.761], [-7.834, 9.91, -8.203], [1.8, 3.852, -7.83], [-9.786, 7.821, -7.642], [-1.952, 3.96, -7.743], [-5.828, 7.703, -7.682], [-1.934, 7.802, -7.654], [-0.252, 0.013, -6.173], [-3.888, 7.776, -6.25], [-7.806, 7.848, -6.241], [0.009, 3.902, -6.257], [-3.89, 3.961, -6.269], [0.0, 1.96, -4.852], [-7.841, 5.881, -4.852], [-7.841, 9.802, -4.852], [0.0, 5.881, -4.852], [-3.921, 5.881, -4.852], [-5.881, 9.802, -3.465], [-1.96, 5.881, -3.465], [-5.881, 5.881, -3.465], [1.96, 1.96, -3.465], [-1.96, 1.96, -3.465], [-9.802, 7.841, -2.079], [-5.881, 3.921, -2.079], [-5.881, 7.841, -2.079], [1.96, 3.921, -2.079], [-1.96, 3.921, -2.079], [-3.921, 7.841, -0.693], [0.0, 3.921, -0.693], [-3.921, 3.921, -0.693], [-7.841, 7.841, -0.693], [0.0, 0.0, -0.693], [-7.841, 5.881, 0.693], [0.0, 5.881, 0.693], [-3.921, 5.881, 0.693], [-7.841, 9.802, 0.693], [0.0, 1.96, 0.693], [-1.96, 5.881, 2.079], [1.96, 1.96, 2.079], [-1.96, 1.96, 2.079], [-5.881, 5.881, 2.079], [-5.881, 9.802, 2.079], [-5.881, 3.921, 3.465], [1.96, 3.921, 3.465], [-1.96, 3.921, 3.465], [-5.881, 7.841, 3.465], [-9.802, 7.841, 3.465], [0.0, 3.921, 4.852], [-7.841, 7.841, 4.852], [0.0, 0.0, 4.852], [-3.921, 3.921, 4.852], [-3.921, 7.841, 4.852], [0.004, 5.879, 6.192], [-7.828, 9.789, 6.277], [0.037, 1.953, 6.232], [-3.956, 5.887, 6.253], [-7.895, 5.882, 6.243], [-1.953, 1.942, 7.549], [-1.936, 5.888, 7.573], [-5.954, 5.859, 7.631], [-9.794, 9.712, 7.676], [-5.894, 9.751, 7.732], [-1.976, 3.906, 8.884], [1.896, 3.917, 8.933], [-2.024, 7.801, 9.005], [-5.999, 7.72, 9.145], [-9.746, 7.78, 9.201], [-0.061, 4.014, 10.313], [-3.825, 4.429, 10.302], [-3.948, 6.78, 10.357], [3.719, 3.95, 10.482], [-7.886, 6.446, 10.756], [-0.066, 2.113, 11.771], [-6.192, 4.508, 11.764], [-5.794, 8.124, 11.856], [-0.664, 5.691, 12.008], [-9.672, 7.977, 12.072], [-2.414, 3.08, 12.278], [-7.846, 10.057, 12.329], [1.768, 4.172, 12.762], [-3.307, 5.576, 12.814], [-7.87, 6.24, 13.174], [-0.199, 2.27, 14.419], [-5.726, 6.143, 14.376], [-5.352, 3.537, 14.471], [-4.03, 7.958, 14.394], [-0.774, 4.902, 14.504], [-11.406, 7.622, 14.48], [-6.743, 8.659, 14.591], [-9.439, 9.563, 14.562], [-2.854, 2.905, 14.698], [-8.724, 6.824, 15.714], [1.724, 4.235, 15.916], [-3.407, 5.495, 15.99], [-6.502, 4.688, 16.446], [-1.214, 3.357, 16.531], [-7.802, 9.929, 16.45], [-5.601, 7.726, 16.969], [-0.432, 6.392, 17.074], [0.878, 1.141, 16.988], [-3.028, 7.058, 18.528], [-1.709, 1.792, 18.538], [-8.249, 8.348, 18.46], [-7.605, 5.77, 18.451], [-2.37, 4.41, 18.567], [2.869, 3.114, 18.518], [-4.984, 5.1, 18.516], [0.255, 3.762, 18.559], [-6.278, 10.309, 18.479], [-5.62, 7.694, 20.06], [-0.396, 6.362, 20.124], [0.92, 1.158, 20.067], [-3.464, 5.534, 20.587], [1.776, 4.173, 20.598], [-8.67, 6.844, 20.542], [-6.495, 4.682, 21.031], [-1.287, 3.302, 21.106], [-7.788, 9.892, 21.064], [-3.875, 3.971, 22.616], [1.334, 2.672, 22.679], [-5.179, 9.246, 22.568], [-4.573, 6.559, 22.682], [0.702, 5.22, 22.683], [-9.752, 7.904, 22.608], [-1.944, 5.864, 22.651], [-0.632, 0.674, 22.636], [-7.154, 7.282, 22.634]]}}, {"contact_face": "(311)", "contact_strains_percent": [6.8, -3.4], "area_angstrom2": 46.1, "formula": "Ge23Si23Zn23Zr15", "electron_barrier_eV": 0.29, "hole_barrier_eV": 0.75, "interface_energy_J_per_m2": 0.4, "rough_electron_barriers_at_the_semiconductors_upper_and_lower_faces_from_the_field_in_its_middle_eV": [0.21, 0.36], "depth_of_the_deepest_atom_whose_bonding_differs_from_the_bulks_angstrom": 4.2, "k_mesh": [6, 4, 1], "largest_force_eV_per_angstrom": 0.119, "relaxation_settled": true, "thickest_mixed_layer_angstrom": 1.9, "contact_atoms": 38, "contact_atoms_over_3.6_angstrom_from_the_semiconductors": 21, "structure_from_the_learned_potential": {"lattice_angstrom": [[3.921, 3.921, 0.0], [-7.841, 3.921, 0.0], [-0.167, 0.453, 34.83]], "species": ["Zr", "Zn", "Zn", "Zn", "Zr", "Zn", "Zn", "Zn", "Zn", "Zr", "Zr", "Ge", "Ge", "Si", "Si", "Si", "Zr", "Ge", "Ge", "Ge", "Si", "Si", "Si", "Ge", "Ge", "Ge", "Si", "Si", "Si", "Ge", "Ge", "Ge", "Si", "Si", "Si", "Ge", "Ge", "Ge", "Si", "Si", "Si", "Ge", "Ge", "Ge", "Si", "Si", "Si", "Ge", "Ge", "Ge", "Si", "Si", "Si", "Ge", "Ge", "Ge", "Zr", "Zr", "Si", "Zr", "Si", "Zn", "Zr", "Zn", "Zn", "Zn", "Zr", "Zn", "Zn", "Zn", "Zr", "Zn", "Zr", "Zn", "Zn", "Zn", "Zr", "Zn", "Zr", "Zn", "Zn", "Zn", "Zr", "Zn"], "cartesian_positions_angstrom": [[-3.027, 5.237, -14.16], [-0.191, 4.314, -13.952], [-2.089, 2.381, -13.878], [-6.091, 4.398, -13.866], [2.68, 3.462, -13.593], [-4.439, 2.751, -13.004], [0.994, 4.968, -11.843], [-4.802, 5.092, -11.731], [-2.834, 6.972, -11.746], [0.225, 2.028, -11.621], [-1.922, 4.293, -11.476], [2.748, 3.626, -10.762], [-4.053, 2.78, -10.379], [-1.783, 2.057, -9.528], [1.788, 1.923, -9.274], [-2.176, 5.982, -9.268], [0.053, 4.083, -9.167], [-5.901, 3.946, -7.752], [-2.039, 3.973, -7.627], [2.049, 3.846, -7.564], [-3.982, 3.913, -6.278], [0.066, 0.008, -6.244], [-0.002, 3.926, -6.22], [-3.921, 5.881, -4.852], [0.0, 1.96, -4.852], [-3.921, 1.96, -4.852], [-1.96, 1.96, -3.465], [-1.96, 5.881, -3.465], [1.96, 1.96, -3.465], [-1.96, 3.921, -2.079], [-5.881, 3.921, -2.079], [1.96, 3.921, -2.079], [0.0, 0.0, -0.693], [0.0, 3.921, -0.693], [-3.921, 3.921, -0.693], [0.0, 1.96, 0.693], [-3.921, 1.96, 0.693], [-3.921, 5.881, 0.693], [-1.96, 5.881, 2.079], [1.96, 1.96, 2.079], [-1.96, 1.96, 2.079], [-5.881, 3.921, 3.465], [1.96, 3.921, 3.465], [-1.96, 3.921, 3.465], [0.0, 3.921, 4.852], [-3.921, 3.921, 4.852], [0.0, 0.0, 4.852], [-3.885, 1.948, 6.249], [-3.93, 5.878, 6.219], [0.061, 1.977, 6.235], [-1.98, 5.748, 7.579], [-5.819, 5.937, 7.679], [-1.909, 1.974, 7.674], [-6.331, 3.797, 8.85], [-2.301, 3.926, 9.194], [2.071, 4.114, 9.406], [0.123, 2.188, 9.518], [-0.266, 5.859, 9.706], [-5.435, 4.464, 10.986], [-4.002, 6.872, 11.456], [-0.921, 3.628, 11.47], [-3.326, 3.924, 12.202], [1.515, 4.993, 12.167], [0.618, 1.921, 12.253], [-1.436, 5.877, 12.312], [-5.729, 4.2, 13.522], [-1.045, 3.565, 14.128], [-0.231, 0.69, 14.289], [1.814, 2.699, 14.316], [-4.014, 2.647, 14.365], [-3.239, 5.707, 14.609], [1.447, 4.97, 15.431], [-5.693, 4.267, 16.316], [-0.876, 5.345, 16.542], [3.044, 3.386, 16.538], [-2.843, 3.376, 16.55], [0.022, 2.478, 16.825], [-3.196, 5.702, 17.64], [1.441, 4.983, 18.467], [-5.511, 6.062, 18.753], [-1.593, 4.074, 18.719], [-7.477, 4.093, 18.76], [-4.62, 3.205, 18.993], [0.015, 2.48, 19.848]]}, "structure_relaxed_in_r2scan": {"lattice_angstrom": [[3.921, 3.921, 0.0], [-7.841, 3.921, 0.0], [-0.187, 0.491, 34.858]], "species": ["Zr", "Zn", "Zn", "Zn", "Zr", "Zn", "Zn", "Zn", "Zn", "Zr", "Zr", "Ge", "Ge", "Si", "Si", "Si", "Zr", "Ge", "Ge", "Ge", "Si", "Si", "Si", "Ge", "Ge", "Ge", "Si", "Si", "Si", "Ge", "Ge", "Ge", "Si", "Si", "Si", "Ge", "Ge", "Ge", "Si", "Si", "Si", "Ge", "Ge", "Ge", "Si", "Si", "Si", "Ge", "Ge", "Ge", "Si", "Si", "Si", "Ge", "Ge", "Ge", "Zr", "Zr", "Si", "Zr", "Si", "Zn", "Zr", "Zn", "Zn", "Zn", "Zr", "Zn", "Zn", "Zn", "Zr", "Zn", "Zr", "Zn", "Zn", "Zn", "Zr", "Zn", "Zr", "Zn", "Zn", "Zn", "Zr", "Zn"], "cartesian_positions_angstrom": [[-3.042, 5.248, -14.196], [-0.201, 4.315, -13.974], [-2.11, 2.383, -13.886], [-6.108, 4.391, -13.883], [2.634, 3.458, -13.605], [-4.478, 2.744, -13.012], [0.945, 4.962, -11.846], [-4.848, 5.071, -11.735], [-2.851, 6.993, -11.742], [0.193, 2.012, -11.63], [-1.939, 4.307, -11.497], [2.697, 3.594, -10.791], [-4.025, 2.776, -10.336], [-1.752, 2.055, -9.487], [1.773, 1.922, -9.288], [-2.138, 5.92, -9.236], [0.089, 4.111, -9.176], [-5.878, 3.934, -7.782], [-1.991, 3.942, -7.575], [2.062, 3.864, -7.543], [-3.978, 3.91, -6.273], [0.097, 0.011, -6.243], [0.026, 3.926, -6.186], [-3.921, 5.881, -4.852], [0.0, 1.96, -4.852], [-3.921, 1.96, -4.852], [-1.96, 1.96, -3.465], [-1.96, 5.881, -3.465], [1.96, 1.96, -3.465], [-1.96, 3.921, -2.079], [-5.881, 3.921, -2.079], [1.96, 3.921, -2.079], [0.0, 0.0, -0.693], [0.0, 3.921, -0.693], [-3.921, 3.921, -0.693], [0.0, 1.96, 0.693], [-3.921, 1.96, 0.693], [-3.921, 5.881, 0.693], [-1.96, 5.881, 2.079], [1.96, 1.96, 2.079], [-1.96, 1.96, 2.079], [-5.881, 3.921, 3.465], [1.96, 3.921, 3.465], [-1.96, 3.921, 3.465], [0.0, 3.921, 4.852], [-3.921, 3.921, 4.852], [0.0, 0.0, 4.852], [-3.886, 1.955, 6.256], [-3.929, 5.866, 6.222], [0.055, 1.966, 6.218], [-1.995, 5.77, 7.584], [-5.836, 5.836, 7.637], [-1.908, 1.976, 7.67], [-6.356, 3.777, 8.885], [-2.273, 3.886, 9.218], [2.023, 4.206, 9.438], [0.163, 2.227, 9.509], [-0.309, 5.887, 9.686], [-5.408, 4.475, 10.975], [-4.009, 6.923, 11.411], [-0.892, 3.687, 11.452], [-3.309, 3.946, 12.195], [1.498, 5.004, 12.183], [0.625, 1.946, 12.229], [-1.442, 5.911, 12.302], [-5.738, 4.22, 13.497], [-1.042, 3.577, 14.152], [-0.23, 0.71, 14.283], [1.814, 2.71, 14.305], [-4.032, 2.667, 14.357], [-3.231, 5.72, 14.591], [1.446, 4.992, 15.418], [-5.714, 4.274, 16.309], [-0.87, 5.36, 16.549], [3.028, 3.398, 16.536], [-2.841, 3.394, 16.542], [0.025, 2.507, 16.835], [-3.207, 5.725, 17.635], [1.439, 5.008, 18.482], [-5.538, 6.075, 18.759], [-1.618, 4.108, 18.736], [-7.486, 4.126, 18.755], [-4.619, 3.23, 18.98], [-0.022, 2.512, 19.871]]}}, {"contact_face": "(100)", "contact_strains_percent": [6.8, 6.8], "area_angstrom2": 61.5, "formula": "Ge36Si32Zn32Zr21", "electron_barrier_eV": 0.32, "hole_barrier_eV": 0.71, "interface_energy_J_per_m2": 0.07, "rough_electron_barriers_at_the_semiconductors_upper_and_lower_faces_from_the_field_in_its_middle_eV": [0.24, 0.4], "k_mesh": [4, 4, 1], "largest_force_eV_per_angstrom": 0.112, "relaxation_settled": true, "thickest_mixed_layer_angstrom": 0.9, "contact_atoms": 53, "contact_atoms_over_3.6_angstrom_from_the_semiconductors": 34, "structure_from_the_learned_potential": {"lattice_angstrom": [[7.841, 0.0, 0.0], [0.0, 7.841, 0.0], [-3.281, 2.909, 38.963]], "species": ["Zn", "Zn", "Zn", "Zn", "Zr", "Zr", "Zn", "Zn", "Zn", "Zn", "Zr", "Zr", "Ge", "Ge", "Ge", "Ge", "Zr", "Zr", "Si", "Si", "Si", "Si", "Ge", "Ge", "Ge", "Ge", "Si", "Si", "Si", "Si", "Ge", "Ge", "Ge", "Ge", "Si", "Si", "Si", "Si", "Ge", "Ge", "Ge", "Ge", "Si", "Si", "Si", "Si", "Ge", "Ge", "Ge", "Ge", "Si", "Si", "Si", "Si", "Ge", "Ge", "Ge", "Ge", "Si", "Si", "Si", "Si", "Ge", "Ge", "Ge", "Ge", "Si", "Si", "Si", "Si", "Ge", "Ge", "Ge", "Ge", "Si", "Si", "Si", "Si", "Ge", "Ge", "Ge", "Ge", "Zr", "Zr", "Zr", "Zn", "Zn", "Zn", "Zn", "Zr", "Zr", "Zn", "Zn", "Zn", "Zn", "Zr", "Zr", "Zn", "Zn", "Zn", "Zn", "Zr", "Zr", "Zn", "Zn", "Zn", "Zn", "Zr", "Zr", "Zn", "Zn", "Zn", "Zn", "Zr", "Zr", "Zn", "Zn", "Zn", "Zn", "Zr", "Zr"], "cartesian_positions_angstrom": [[2.296, 5.898, -14.523], [6.218, 1.975, -14.522], [4.259, 7.869, -14.434], [0.34, 3.946, -14.435], [3.322, 2.982, -13.619], [7.244, 6.906, -13.619], [0.362, 1.839, -12.829], [4.281, 5.759, -12.829], [2.136, 7.854, -12.8], [6.056, 3.932, -12.799], [1.444, 5.046, -11.755], [5.364, 1.126, -11.754], [2.54, 2.139, -11.232], [6.46, 6.059, -11.233], [3.58, 6.987, -10.692], [7.501, 3.067, -10.692], [0.376, 0.139, -10.282], [4.298, 4.06, -10.282], [1.934, 5.864, -9.194], [5.855, 1.944, -9.194], [1.793, 2.074, -8.982], [5.715, 5.995, -8.982], [1.98, 7.834, -7.681], [5.901, 3.914, -7.681], [5.918, 0.084, -7.604], [1.998, 4.005, -7.604], [3.965, 3.919, -6.237], [3.926, 0.007, -6.26], [0.005, 3.928, -6.26], [0.044, -0.002, -6.236], [3.921, 5.881, -4.852], [3.921, 1.96, -4.852], [0.0, 5.881, -4.852], [0.0, 1.96, -4.852], [5.881, 1.96, -3.465], [5.881, 5.881, -3.465], [1.96, 1.96, -3.465], [1.96, 5.881, -3.465], [5.881, 3.921, -2.079], [5.881, 0.0, -2.079], [1.96, 3.921, -2.079], [1.96, 0.0, -2.079], [0.0, 0.0, -0.693], [0.0, 3.921, -0.693], [3.921, 0.0, -0.693], [3.921, 3.921, -0.693], [0.0, 1.96, 0.693], [0.0, 5.881, 0.693], [3.921, 1.96, 0.693], [3.921, 5.881, 0.693], [1.96, 5.881, 2.079], [1.96, 1.96, 2.079], [5.881, 5.881, 2.079], [5.881, 1.96, 2.079], [1.96, 0.0, 3.465], [1.96, 3.921, 3.465], [5.881, 0.0, 3.465], [5.881, 3.921, 3.465], [3.921, 3.921, 4.852], [3.921, 0.0, 4.852], [7.841, 3.921, 4.852], [7.841, 0.0, 4.852], [3.939, 5.884, 6.245], [3.937, 1.955, 6.24], [7.823, 5.884, 6.243], [7.824, 1.955, 6.247], [1.958, 5.918, 7.601], [1.964, 1.914, 7.603], [5.874, 1.948, 7.67], [5.883, 5.882, 7.672], [1.962, 3.916, 8.898], [5.877, 3.913, 9.043], [1.958, 7.835, 9.042], [5.88, 7.835, 9.065], [0.112, 3.875, 10.407], [3.8, 3.954, 10.418], [0.017, 0.021, 10.461], [3.899, 7.81, 10.46], [0.08, 5.887, 11.871], [3.848, 1.938, 11.877], [0.115, 1.911, 11.967], [3.8, 5.921, 11.97], [5.882, 3.911, 12.044], [5.884, 7.834, 12.777], [1.963, 3.911, 12.891], [2.782, 0.947, 13.958], [1.136, 6.88, 13.958], [6.961, 4.941, 14.251], [4.805, 2.886, 14.256], [7.787, 1.983, 14.688], [3.978, 5.844, 14.69], [4.872, 0.806, 15.592], [6.895, 7.016, 15.598], [1.145, 4.928, 15.661], [2.78, 2.899, 15.664], [5.884, 3.916, 16.594], [1.961, 7.837, 16.498], [4.921, 6.832, 17.392], [0.931, 2.948, 17.401], [6.845, 0.997, 17.394], [2.993, 4.883, 17.405], [7.843, 5.893, 18.236], [3.928, 1.935, 18.235], [0.983, 0.97, 19.15], [4.898, 4.914, 19.183], [2.944, 6.858, 19.15], [6.871, 2.914, 19.182], [1.967, 3.916, 20.033], [5.888, 7.838, 20.043], [0.976, 6.846, 20.904], [4.889, 2.925, 20.903], [2.956, 0.988, 20.899], [6.884, 4.909, 20.899], [3.919, 5.887, 21.806], [7.859, 1.959, 21.806], [4.897, 0.956, 22.687], [0.98, 4.877, 22.684], [6.85, 6.843, 22.691], [2.927, 2.924, 22.689], [5.892, 3.93, 23.506], [1.972, 7.85, 23.509]]}, "structure_relaxed_in_r2scan": {"lattice_angstrom": [[7.841, 0.0, 0.0], [0.0, 7.841, 0.0], [-3.334, 2.916, 38.948]], "species": ["Zn", "Zn", "Zn", "Zn", "Zr", "Zr", "Zn", "Zn", "Zn", "Zn", "Zr", "Zr", "Ge", "Ge", "Ge", "Ge", "Zr", "Zr", "Si", "Si", "Si", "Si", "Ge", "Ge", "Ge", "Ge", "Si", "Si", "Si", "Si", "Ge", "Ge", "Ge", "Ge", "Si", "Si", "Si", "Si", "Ge", "Ge", "Ge", "Ge", "Si", "Si", "Si", "Si", "Ge", "Ge", "Ge", "Ge", "Si", "Si", "Si", "Si", "Ge", "Ge", "Ge", "Ge", "Si", "Si", "Si", "Si", "Ge", "Ge", "Ge", "Ge", "Si", "Si", "Si", "Si", "Ge", "Ge", "Ge", "Ge", "Si", "Si", "Si", "Si", "Ge", "Ge", "Ge", "Ge", "Zr", "Zr", "Zr", "Zn", "Zn", "Zn", "Zn", "Zr", "Zr", "Zn", "Zn", "Zn", "Zn", "Zr", "Zr", "Zn", "Zn", "Zn", "Zn", "Zr", "Zr", "Zn", "Zn", "Zn", "Zn", "Zr", "Zr", "Zn", "Zn", "Zn", "Zn", "Zr", "Zr", "Zn", "Zn", "Zn", "Zn", "Zr", "Zr"], "cartesian_positions_angstrom": [[2.361, 5.898, -14.532], [6.288, 1.973, -14.533], [4.284, 7.847, -14.462], [0.369, 3.923, -14.459], [3.429, 2.981, -13.633], [7.355, 6.906, -13.635], [0.385, 1.801, -12.81], [4.305, 5.72, -12.815], [2.19, 7.85, -12.813], [6.107, 3.926, -12.82], [1.514, 5.036, -11.737], [5.434, 1.116, -11.737], [2.588, 2.143, -11.244], [6.507, 6.061, -11.25], [3.592, 6.952, -10.69], [7.508, 3.036, -10.693], [0.48, 0.096, -10.334], [4.408, 4.016, -10.336], [1.932, 5.81, -9.199], [5.856, 1.886, -9.2], [1.737, 2.13, -9.024], [5.663, 6.053, -9.026], [1.95, 7.832, -7.723], [5.871, 3.911, -7.725], [5.898, 0.083, -7.58], [1.978, 4.004, -7.582], [3.958, 3.916, -6.23], [3.894, 0.012, -6.26], [-0.027, 3.933, -6.261], [0.037, -0.005, -6.229], [3.921, 5.881, -4.852], [3.921, 1.96, -4.852], [0.0, 5.881, -4.852], [0.0, 1.96, -4.852], [5.881, 1.96, -3.465], [5.881, 5.881, -3.465], [1.96, 1.96, -3.465], [1.96, 5.881, -3.465], [5.881, 3.921, -2.079], [5.881, 0.0, -2.079], [1.96, 3.921, -2.079], [1.96, 0.0, -2.079], [0.0, 0.0, -0.693], [0.0, 3.921, -0.693], [3.921, 0.0, -0.693], [3.921, 3.921, -0.693], [0.0, 1.96, 0.693], [0.0, 5.881, 0.693], [3.921, 1.96, 0.693], [3.921, 5.881, 0.693], [1.96, 5.881, 2.079], [1.96, 1.96, 2.079], [5.881, 5.881, 2.079], [5.881, 1.96, 2.079], [1.96, 0.0, 3.465], [1.96, 3.921, 3.465], [5.881, 0.0, 3.465], [5.881, 3.921, 3.465], [3.921, 3.921, 4.852], [3.921, 0.0, 4.852], [7.841, 3.921, 4.852], [7.841, 0.0, 4.852], [3.931, 5.882, 6.25], [3.932, 1.959, 6.245], [7.826, 5.882, 6.244], [7.828, 1.959, 6.248], [1.954, 5.911, 7.615], [1.963, 1.927, 7.614], [5.877, 1.943, 7.665], [5.883, 5.895, 7.666], [1.959, 3.918, 8.949], [5.879, 3.919, 9.031], [1.959, 7.84, 9.039], [5.878, 7.84, 9.076], [0.081, 3.85, 10.407], [3.836, 3.987, 10.408], [0.023, 0.029, 10.453], [3.894, 7.806, 10.455], [0.055, 5.894, 11.881], [3.86, 1.942, 11.881], [0.104, 1.89, 12.004], [3.81, 5.943, 12.005], [5.88, 3.92, 12.116], [5.881, 7.835, 12.832], [1.958, 3.917, 12.846], [2.796, 0.931, 13.963], [1.122, 6.898, 13.961], [6.999, 4.986, 14.249], [4.76, 2.84, 14.242], [7.78, 1.992, 14.71], [3.985, 5.842, 14.712], [4.873, 0.811, 15.616], [6.89, 7.021, 15.616], [1.161, 4.938, 15.659], [2.763, 2.89, 15.662], [5.876, 3.908, 16.585], [1.958, 7.833, 16.516], [4.928, 6.841, 17.402], [0.944, 2.973, 17.419], [6.833, 0.99, 17.399], [2.974, 4.856, 17.419], [7.838, 5.886, 18.253], [3.923, 1.941, 18.26], [0.975, 0.968, 19.133], [4.901, 4.892, 19.156], [2.94, 6.856, 19.134], [6.856, 2.932, 19.157], [1.964, 3.916, 20.054], [5.889, 7.836, 20.045], [0.968, 6.845, 20.888], [4.889, 2.922, 20.895], [2.95, 0.984, 20.886], [6.874, 4.908, 20.889], [3.928, 5.883, 21.775], [7.846, 1.956, 21.774], [4.9, 0.954, 22.666], [0.979, 4.877, 22.669], [6.845, 6.842, 22.687], [2.925, 2.921, 22.687], [5.885, 3.935, 23.456], [1.963, 7.854, 23.446]]}}], "notes_on_the_results": {"notes": ["in 2 of its 3 cells the two crystals have mixed, so the interface isn't abrupt: the barrier there is that of the mixed layer found, and not of the contact's own crystal and face, and the interface energy includes the heat of that reaction, as far as this thin cell and short search let it go", "the search could add or remove atoms at the chemical potentials given, as if from a reservoir, and the interface energy includes what that gained; had the two crystals been their only source, with pure elements left over, the same cells would give 0.53 J/m², or less if those elements reacted in turn"]}, "run_times": ["structure search with the learned potential PET-MAD, 3 runs (84 to 150 atoms): 443 to 716 s each on 16 vCPUs (AMD EPYC).", "r²SCAN relaxation in our DFT code, 3 runs (84 to 150 atoms): 79 to 231 s each on 16 vCPUs (AMD EPYC, Intel Xeon).", "r²SCAN single point in our DFT code (150 atoms): 1,687 s on 16 vCPUs (Intel Xeon).", "r²SCAN single point in our DFT code, 2 runs (84 to 121 atoms): 159 to 165 s each on 16 vCPUs (Intel Xeon)."]}